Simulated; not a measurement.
{"molecule": "Me2CO", "what": "The cross section and rate for the ionisation of acetone by electrons, with its polarisability, in the gas", "formula": "C3H6O", "smiles": "CC(C)=O", "about": "Each species is calculated as one molecule in vacuum, in its lowest form found. Molecules are chosen to fill series, and some have never been made.", "series": ["The ions of aldehydes and ketones, in the gas"], "method": {"structure": "The lowest form found of the neutral, a singlet, from starts that the learned potential OrbMol-v2 proposed. It was relaxed in ωB97X-D3(BJ), in PySCF.", "cross_section": "The binary-encounter-Bethe (BEB) model of Kim and Rudd (Phys. Rev. A 50, 3954), a formula with no fitted constant, on the binding and kinetic energies of Hartree–Fock orbitals from PySCF 2.15.1. Those are in def2-TZVP. The level with the largest share (98%) of the orbital that ωB97X-D3(BJ)'s ion lacks is moved to ωB97M-V's vertical ionisation energy, as is any that lies above that, and the others keep Hartree–Fock's energies, which are often too deep. The rates depend strongly on those levels, so they're rougher than the peak. It's the total over all the ions that a collision gives, but leaves out excitation followed by autoionisation. Orbitals of like energies are listed together.", "on_G₀W₀'s_levels": "The same sum, on ωB97X-D3(BJ)'s orbitals in that basis, with their binding energies from PySCF's G₀W₀ (density-fitted, by analytic continuation), and with no level moved. Each estimates a band of the photoelectron spectrum, without spin–orbit coupling, though beyond about 20 eV a real band often breaks up into satellites. Levels that DFT puts deeper than 40 eV only keep DFT's energies, and are marked so. A level's make-up is Löwdin's, in the free atoms' orbitals.", "dipole_and_polarisability": "ωB97M-V without its VV10 term, in PySCF, with all electrons in x2c-TZVPPall and diffuse functions. The polarisability is the electronic part alone, from the dipole in small static fields."}, "checks_against_measurements": ["On 13 measured peak cross sections of main-group molecules (etchants, CO2 and halides of Si, Ga, Ge and Sn), BEB on Hartree–Fock's levels is off by a mean of 1.54 Å² (20.6%), and it misses the limits that were set beforehand (20% in values, 50% in their differences, and 85% of those with the right sign). Its mean signed error is -9.8%, and its largest is 3.71 Å². Its differences between related molecules are 38% off, and 10 of the 11 that are clearly not zero have the right sign. On those 13, BEB on G₀W₀'s levels is off by 22.7%, and misses the limits too. On 7 more (alcohols, oxides of nitrogen and C2H2), which are too few to judge, the two are off by 12.5% and 20.6%, or 16.1% and 19.5% with a rough value for SiMe4.", "The rates, and the cross sections away from the peak, aren't checked.", "On 240 measured photoelectron bands up to 20 eV, of 50 small closed-shell molecules with no metal (matched in order), G₀W₀ is off by a mean of 0.24 eV (1.6%) and at most 1.0 eV, which passes the limit of 3% that was set beforehand. On 58 measured first bands of closed shells, many with heavy atoms, G₀W₀ is off by a mean of 0.15 eV (1.3%) and at most 0.5 eV, which passes the limit of 3% that was set beforehand. Radicals' aren't checked.", "On 16 measured polarisabilities (of hydrides, halides, three metallocenes and OsO4), ωB97M-V is off by a mean of 0.31 Å³ (3.6%), which passes the limit of 6% that was set beforehand, as do its trends. Its mean signed error is -2.2%, and its largest is 0.93 Å³. Its differences between related molecules are 11% off, and 23 of the 23 that are clearly not zero have the right sign."], "vertical_ionisation_energy_eV": {"ωB97M-V": 9.67, "PBE0-D3(BJ)": 9.55, "r²SCAN-D4": 9.43, "B2GP-PLYP-D3(BJ)": 9.77, "CCSD(T)": 9.81}, "Hartree–Fock_orbitals_[binding_eV,kinetic_eV,electrons]": [[11.2, 58.0, 2, "moved to the ionisation energy"], [13.3, 46.6, 2], [14.6, 32.4, 2], [15.2, 27.1, 2], [15.3, 37.6, 2], [17.0, 27.1, 2], [17.3, 44.3, 2], [17.6, 38.1, 2], [20.2, 49.6, 2], [26.3, 35.7, 2], [28.3, 39.4, 2], [37.7, 72.0, 2], [306.6, 435.9, 6], [559.0, 794.4, 2]], "BEB_cross_section_Å²": {"10 eV": 0.0304, "12 eV": 0.229, "15 eV": 0.615, "20 eV": 2.2, "30 eV": 5.05, "50 eV": 7.72, "70 eV": 8.49, "100 eV": 8.5, "200 eV": 6.98, "500 eV": 4.2, "1000 eV": 2.57}, "its_peak": {"eV": 84, "Å²": 8.58}, "BEB_rate_coefficient_for_Maxwellian_electrons_m³_per_s": {"kT = 2 eV": {"value": 1.3e-16, "with_the_methods'_highest_and_lowest_ionisation_energies": [1.2e-16, 1.4e-16]}, "kT = 3 eV": {"value": 1.1e-15, "with_the_methods'_highest_and_lowest_ionisation_energies": [1.1e-15, 1.2e-15]}, "kT = 5 eV": {"value": 8.2e-15, "with_the_methods'_highest_and_lowest_ionisation_energies": [8e-15, 8.5e-15]}, "kT = 10 eV": {"value": 4.9e-14, "with_the_methods'_highest_and_lowest_ionisation_energies": [4.9e-14, 5e-14]}}, "on_G₀W₀'s_levels": {"G₀W₀_levels_[binding_eV,kinetic_eV,electrons,make-up]": [[10.0, 61.3, 2, "70% O 2p, 23% C 2p"], [12.9, 47.9, 2, "55% O 2p, 29% C 2p"], [13.8, 33.0, 2, "61% C 2p, 33% H 1s"], [14.3, 44.6, 2, "44% C 2p, 29% O 2p"], [14.5, 27.7, 2, "59% C 2p, 38% H 1s"], [15.9, 43.2, 2, "41% C 2p, 28% O 2p"], [16.1, 28.4, 2, "62% C 2p, 22% H 1s"], [16.1, 35.8, 2, "60% C 2p"], [18.2, 46.9, 2, "34% C 2p, 21% C 2s"], [23.4, 36.6, 2, "48% C 2s, 31% H 1s"], [24.9, 40.4, 2, "51% C 2s, 23% H 1s"], [32.1, 72.4, 2, "54% O 2s, 21% C 2s"], [280.5, 435.4, 6, "99% C 1s", "DFT's"], [522.5, 793.8, 2, "100% O 1s", "DFT's"]], "BEB_cross_section_Å²": {"10 eV": 0.00398, "12 eV": 0.181, "15 eV": 0.687, "20 eV": 2.61, "30 eV": 5.74, "50 eV": 8.55, "70 eV": 9.31, "100 eV": 9.26, "200 eV": 7.55, "500 eV": 4.52, "1000 eV": 2.76}, "its_peak": {"eV": 82, "Å²": 9.38}, "BEB_rate_coefficient_for_Maxwellian_electrons_m³_per_s": {"kT = 2 eV": 1.2e-16, "kT = 3 eV": 1.2e-15, "kT = 5 eV": 9.2e-15, "kT = 10 eV": 5.6e-14}, "agreement": "Its first level, at 9.95 eV, is 3% above ωB97M-V's vertical ionisation energy. Its peak is 9% above that on Hartree–Fock's levels, and its rate at kT = 3 eV is 8% above theirs."}, "in_ωB97M-V": {"dipole_moment_D": 3.06, "mean_polarisability_Å³": 6.26}, "atoms_in_ωB97X-D3(BJ)_Å": "C 0.000 0.000 0.000; C -1.206 -0.866 0.292; C -2.560 -0.214 0.112; O -1.095 -2.015 0.649; H -0.056 0.393 -1.019; H 0.010 0.860 0.676; H 0.914 -0.579 0.126; H -2.633 0.680 0.739; H -3.350 -0.917 0.374; H -2.681 0.110 -0.926", "run_times": ["ωB97X-D3(BJ) relaxations of a neutral species, with its vibrations, and its single points in four functionals and with spin–orbit coupling, and its ions at that structure, its Hartree–Fock orbitals and its dipole in small fields, in PySCF (10 atoms): 287 s on 4 vCPUs (AMD EPYC).", "ωB97X-D3(BJ) single points of a neutral and its cation, with the neutral's Hartree–Fock orbitals and G0W0 levels, in PySCF (10 atoms): 22 s on 4 vCPUs (AMD EPYC)."]}